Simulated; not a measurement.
{"formula": "Ta3Ru2", "space_group": "P4/mmm", "property": "phonon-limited electrical resistivity", "method": {"name": "An attempt at harmonic phonons and their coupling to the electrons by linear response in r²SCAN, without spin–orbit coupling", "program": "dft", "known_error": "In our tests, several metals that have been made had an imaginary phonon in PBEsol, and of the 48 that didn't, three had one in r²SCAN."}, "notes": ["The run wasn't on the structure given, but on the one to which it relaxes again in r²SCAN without moments.", "The remaining notes are on the crystal's structure and ground state.", "The magnetic orders were compared without spin–orbit coupling, which is strong on Ru, and can change which is lowest."], "caution": "The crystal's structure or ground state is in some doubt; see the notes after the results.", "values": {"resistivity_300K_microohm_cm": null}, "structure": {"cell": {"a": 3.198, "c": 15.823}, "sites": [["Ta", "1a", 0, 0, 0], ["Ta", "1d", 0.5, 0.5, 0.5], ["Ta", "2g", 0, 0, 0.1955], ["Ta", "2g", 0, 0, 0.3957], ["Ru", "2h", 0.5, 0.5, 0.0981], ["Ru", "2h", 0.5, 0.5, 0.2916]], "relaxed_in": "r²SCAN", "starting_structure": "a calculated one from the Materials Project"}, "ground_state": {"method": "r²SCAN", "program": "dft", "energy_above_hull_meV_per_atom": 62, "magnetic_order": "ferromagnetic", "kind_of_order_is_decided_in_this_method": false}, "notes_on_the_results": {"notes": ["No value is given. The ground state has moments, which a run in PBEsol didn't keep, and this calculation is of the crystal without them.", "In r²SCAN it has an imaginary harmonic phonon, of 14.8i meV at q = (0.5, 0.25, 0) in the reciprocal axes of the cell that is given. The crystal may distort, or be held by its atoms' own motion, or the functional may be wrong. In that phonon, Ru has 92% of the atoms' mean square displacement. That displacement is 99% in the plane of a and b. Of the mean square motion between Ru and its nearest neighbours (Ta), 22% is along the bonds and the rest across them.", "The remaining notes are on the crystal's structure and ground state.", "Learned potentials relaxed some other structures of this formula and put them higher, and DFT didn't calculate them, so one may still be lower.", "The magnetic order is undecided, since the lowest states are too close to rank with confidence. DFT often gives a metal weak moments that the real one lacks, so this one's may not be real."]}, "run_times": {"this_property": ["r²SCAN single point, 2 runs (10 atoms): 10 s (50 k-points) and 23 s (512 k-points) on 4 vCPUs (Intel Xeon).", "r²SCAN relaxation (10 atoms, 256 k-points, 4 steps): 6 s on 16 vCPUs (Intel Xeon).", "r²SCAN DFPT electron–phonon coupling with its ground state, Boltzmann resistivity and Eliashberg equations, stopped early after an imaginary phonon (10 atoms, 432 k-points, 16-point q-mesh): 6.2 min on 60 vCPUs (Intel Xeon).", "Together these used 6.2 vCPU-hours."]}}